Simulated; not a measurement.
{"formula": "LiAu3Sn4", "space_group": "P6_3mc", "property": "Bader charges", "method": {"name": "r²SCAN, with Bader's analysis of the density", "program": "our DFT code", "known_error": "In our tests on over 100 crystals, our DFT code's and VASP's mean charges of an element differed by 0.01 e in the median, and by about 0.3 e at most, in perchlorates, where our DFT code's match a calculation with all the electrons."}, "notes": ["Sites are numbered by element in the order of the structure's list, and are given only where an element's atoms differ by 0.05 e or more.", "A Bader charge is not an oxidation state: in a salt it's usually smaller, and in an alloy it also counts how the atoms share the space.", "Our own script averages the atoms' charges, and gives any maximum of the density on a bond between two like atoms of a non-metal or metalloid to those atoms.", "Electrons between the atoms, as in an electride, count as an atom's unless the density has a maximum there.", "The values leave out spin–orbit coupling."], "values": {"mean_charges_e": {"Li": 0.88, "Au": -1.03, "Sn": 0.55}, "charges_of_unlike_sites_e": {"Au1": -1.25, "Au2": -0.83, "Au3": -0.99, "Sn1": 0.62, "Sn2": 0.49, "Sn3": 0.61, "Sn4": 0.48}, "mean_basin_volumes_Å3": {"Li": 3.7, "Au": 27.4, "Sn": 24.4}}, "structure": {"cell": {"a": 4.521, "c": 20.718}, "sites": [["Li", "2b", "1/3", "2/3", 0], ["Au", "2a", 0, 0, 0.0485], ["Au", "2b", "1/3", "2/3", 0.7283], ["Au", "2b", "1/3", "2/3", 0.8681], ["Sn", "2a", 0, 0, 0.1833], ["Sn", "2a", 0, 0, 0.4176], ["Sn", "2b", "1/3", "2/3", 0.3061], ["Sn", "2b", "1/3", "2/3", 0.5873]], "relaxed_in": "r²SCAN", "starting_structure": "a measured one from the Crystallography Open Database"}, "ground_state": {"method": "r²SCAN", "program": "our DFT code", "energy_above_hull_meV_per_atom": 0, "magnetic_order": "none"}, "run_times": {"this_property": ["Our DFT code, r²SCAN single point with Bader charges (16 atoms, 363 k-points): 21 s on 16 vCPUs (AMD EPYC)."]}}